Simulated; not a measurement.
{"formula": "ZnSiAs2", "space_group": "I-42d", "property": "band gap under pressure", "method": {"name": "r²SCAN, from cells of slightly less and more volume with the shape and atoms relaxed, at 0 K", "program": "dft", "known_error": "In our tests of r²SCAN on nine mostly stiff crystals without moments, the gap's dE/d ln V was on average 1.0 eV from the measured one and its dE/dP 7 meV per GPa, though a soft crystal's error per GPa can be many times that."}, "notes": ["The remaining notes are on the crystal's structure and ground state.", "The gap in r²SCAN is typically 20 to 30% too narrow, by our tests."], "structure": {"cell": {"a": 5.606, "c": 10.926}, "sites": [["Zn", "4a", 0, 0, 0], ["Si", "4b", 0, 0, 0.5], ["As", "8d", 0.2628, 0.25, 0.125]], "relaxed_in": "r²SCAN", "starting_structure": "a calculated one from the Materials Project"}, "values": {"gap_slope_with_pressure_meV_per_GPa": -24.9, "gap_slope_with_log_volume_eV": 1.92, "least_direct_gap_slope_with_log_volume_eV": 1.92, "hydrostatic_bulk_modulus_GPa": 77.1}, "measured": ["Measured: pressure slope of the gap 16 meV/GPa (300 K, absorption)."], "ground_state": {"method": "r²SCAN", "program": "dft", "energy_above_hull_meV_per_atom": 0, "band_gap_eV": 1.43, "magnetic_order": "none"}, "notes_on_the_results": {"notes": ["With 2% less and more volume (steps of 0.02 in ln V), and the shape and atoms relaxed, the pressure changes by +1.61 and −1.47 GPa, which is a bulk modulus of 77.1 GPa. Each 1% of volume changes a by 0.34% and c by 0.32%.", "The r²SCAN gap changes by −39 meV when squeezed and by +38 meV when stretched, so dE/d ln V is 1.92 eV and dE/dP is −24.9 meV per GPa.", "The gap stays direct, so the least direct gap has nearly the same slope."]}, "run_times": {"this_property": ["r²SCAN relaxation in a fixed cell, 5 runs (8 atoms, 245 k-points): from 12 s (1 step) to 48 s (3 steps) on 4 vCPUs, summing to 2.2 min.", "r²SCAN single point with band energies, 3 runs (8 atoms, 75 k-points): from 12 s (bands at 37 k-points) to 13 s (bands at 40 k-points) on 4 vCPUs (AMD EPYC), summing to 37 s.", "Together these used 11 vCPU-minutes."]}}